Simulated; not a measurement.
{"formula": "FeI2", "space_group": "P-3m1", "property": "relaxed structure and ground state", "method": {"name": "r²SCAN0", "program": "dft", "in_general": "The crystal is relaxed with density functional theory in a plane-wave PAW code, using r²SCAN0, a hybrid of r²SCAN with a quarter of exact exchange, with spin. DFT starts from a learned potential's guess (PET-MAD or PET-OMat) where that lies near the starting structure, and from the starting structure too where the guess goes far. A few collinear magnetic orders are tried wherever a moment survives, and the relaxation keeps the starting symmetry unless such an order lowers it. All this is at 0 K, for perfectly ordered crystals, without zero-point energy, spin–orbit coupling, a Hubbard U or long-range dispersion forces. Here r²SCAN relaxes each crystal first and searches its magnetic orders. r²SCAN0 then relaxes it again on a coarser k-mesh, and its energy is corrected to the usual mesh by the change that r²SCAN shows between the two. In HSE06, where we tested it, that leaves an error of about 2 meV per atom in an insulator, and up to 20 in a metal. Where both functionals give a crystal no moments and a gap of over 0.15 eV, and r²SCAN shows that the coarser mesh displaces its structure, that is corrected in the same way.", "caveats": ["Spin–orbit coupling, which is left out, may narrow this gap. In our tests on 207 iodides, pooled over methods from PBE and r²SCAN to hybrids and G₀W₀, it took 0.2 eV off the gap in the median, and up to 0.5."]}, "values": {"volume_Å3_per_atom": 34.09, "density_g_per_cm3": 5.03, "formation_energy_eV_per_atom": -0.845, "band_gap_eV": 4.18, "least_direct_gap_eV": 4.18, "magnetic_order": "ferrimagnetic", "net_spin_moment_μB_per_formula_unit": 0.0, "largest_atomic_spin_moment_μB": 3.7}, "structure": {"cell": {"a": 4.084, "c": 7.08}, "sites": [["Fe", "1a", 0, 0, 0], ["I", "2d", "1/3", "2/3", 0.2284]], "relaxed_in": "r²SCAN0", "starting_structure": "a calculated one from the Materials Project", "before_relaxation": {"space_group": "P-3m1", "cell": {"a": 4.038, "c": 7.041}, "sites": [["Fe", "1a", 0, 0, 0], ["I", "2d", "1/3", "2/3", 0.2272]]}}, "measured": ["Measured at an unlisted temperature: a = 4.040 Å and c = 6.750 Å (Wyckoff, Crystal Structures, volume 1, 1963; COD 9009103). The relaxed volume is 7.2% larger. Only the cell is compared, since that entry's coordinates are uncertain."], "notes_on_the_results": {"notes": ["Relaxed FeI₂: space group P-3m1, 3 atoms in the primitive cell, 34.09 Å³ per atom, 5.03 g/cm³", "Neighbours: Fe has 6 I at 2.86 Å [FeI₆ octahedron]. I has 3 Fe at 2.86 Å.", "The strongest bonds, judged by their lengths, form layers, and the shortest contact between those is I–I at 4.51 Å.", "Formation energy: −0.845 eV per atom, from ferromagnetic bcc Fe (space group Im-3m) and solid I₂ (space group Cmce).", "Magnetism: undecided, since the states that were compared may fill their orbitals differently. The results here are for the one that ends lowest, which is ferrimagnetic, with no net moment. That doubt is from r²SCAN's search. Its opposed Fe moments are equal, as in an antiferromagnet, and it counts as ferrimagnetic only because the cell that was calculated lacks the symmetry that relates their sites in the structure above. Spins are opposed in 2/3 of the Fe–Fe pairs at 4.08 Å. The moments within atomic spheres, whose radii are about 0.4 of each atom's shortest bond and so grow with it, are Fe ±3.70 μB. r²SCAN searched the magnetic orders from 11 collinear starts, and its best with opposed spins was then relaxed in r²SCAN0, as were parallel spins. In r²SCAN0 it lies 0.3 meV per Fe below them, which is too little to rank them.", "This order strains the crystal by up to 0.3% and shifts atoms by up to 0.02 Å, which is averaged out in the structure above. Before that averaging, half of Fe has 6 I (2 at 2.83, 2 at 2.86 and 2 at 2.89 Å) and half has 6 I (2 at 2.84, 2 at 2.86 and 2 at 2.87 Å).", "r²SCAN had relaxed the crystal to 33.50 Å³ per atom.", "Band gap (r²SCAN0): 4.18 eV, direct. Both edges belong to the spin of the negative moments. That is in the zone of the magnetic cell, which is 4 times as large as the crystal's primitive cell and folds its bands. Spin–orbit coupling, which is left out, may narrow this gap. In our tests on 207 iodides, pooled over methods from PBE and r²SCAN to hybrids and G₀W₀, it took 0.2 eV off the gap in the median, and up to 0.5. On this structure r²SCAN's gap is 0.81 eV, and direct."]}, "run_times": {"this_calculation": ["r²SCAN single point, 15 runs: from 2 s (3 atoms, 196 k-points, light settings) to 2.8 min (12 atoms, 48 k-points, spin-polarised) on 4 vCPUs, summing to 6.4 min.", "r²SCAN single point, 5 runs (spin-polarised): from 12 s (12 atoms, 64 k-points, light settings) to 49 s (12 atoms, 90 k-points) on 16 vCPUs (AMD EPYC), summing to 2.2 min.", "r²SCAN relaxation (3 atoms, 405 k-points, spin-polarised, 9 steps): 2.1 min on 4 vCPUs (Intel Xeon).", "r²SCAN relaxation, 5 runs (spin-polarised): from 35 s (6 atoms, 96 k-points, 9 steps) to 2.2 min (12 atoms, 48 k-points, 12 steps) on 16 vCPUs, summing to 5.6 min.", "r²SCAN0 single point, 2 runs (12 atoms, 48 k-points, spin-polarised): 5.8 to 8.9 min each on 32 vCPUs.", "r²SCAN0 single point, 3 runs (spin-polarised): from 70 s (3 atoms, 192 k-points) to 3.7 min (12 atoms, 3×3×3 k-mesh) on 16 vCPUs (AMD EPYC), summing to 6.5 min.", "PBEsol+U single point, 8 runs (spin-polarised): from 4 s (3 atoms, 36 k-points) to 14 s (12 atoms, 6 k-points) on 4 vCPUs (Intel Xeon), summing to 58 s.", "PBEsol+U search for the lowest filling of the orbitals, 2 runs (spin-polarised, light settings): 32 s (3 atoms, 36 k-points) and 35 s (12 atoms, 6 k-points) on 4 vCPUs (Intel Xeon).", "r²SCAN0 relaxation (12 atoms, 48 k-points, spin-polarised, 7 steps): 81 min on 32 vCPUs (Intel Xeon).", "r²SCAN0 relaxation (3 atoms, 192 k-points, spin-polarised, 8 steps): 17 min on 16 vCPUs (AMD EPYC).", "r²SCAN single point with band energies, 3 runs (12 atoms, 90 k-points, spin-polarised): from 37 s (bands at 5 k-points) to 2.2 min (bands at 103 k-points) on 16 vCPUs, summing to 4.1 min.", "r²SCAN0 single point with band energies (12 atoms, 3×3×3 k-mesh, bands at 1 k-point, spin-polarised): 5.9 min on 16 vCPUs (Intel Xeon).", "Together these used 63 vCPU-hours."]}}